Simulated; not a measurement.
{"formula": "NaLuMo2O8", "space_group": "I-4", "property": "relaxed structure and formation energy", "method": {"name": "r²SCAN", "program": "dft", "known_error": "On oxides and halides in our tests, it missed measured formation enthalpies by 0.07 eV per atom and volumes by 1% on average. Its competing phases and elements may have used any of our builds. Put on one zero, their energies agreed within 0.13 meV per atom in nine of ten, but about one magnetic run in fifty ended in another state."}, "notes": ["A learned potential took the relaxation's first steps, and DFT finished it. No distortion of lower symmetry was looked for, except any that an order of spins or orbitals brings, so the crystal may be unstable against one.", "The hull is built from a list of measured and predicted phases of these elements, in the same method. Most of those were relaxed by a learned potential and then loosely by DFT, which in a few left the potential's cell as it was.", "In our tests the cohesive energies of 22 transition metals missed by 0.4 eV per atom on average, and a compound carries its elements' errors in proportion.", "A label such as Mo1 counts that element's sites, in the structure's order.", "The formation energy is relative to bcc Na, hcp Lu (ferromagnetic in r²SCAN, unlike the real metal; the moments lower that metal by about 25 meV per Lu atom), bcc Mo and O₂ molecules.", "Our list of phases has no other structure of this formula, so none was compared.", "In a wide-gap oxide of Ti, V, Nb, Ta, Mo or W, the gap in r²SCAN is typically 0 to 15% below the measured edge of absorption, by our tests."], "values": {"formation_energy_eV_per_atom": -2.595, "energy_above_hull_meV_per_atom": 0, "cohesive_energy_eV_per_atom": 5.88, "band_gap_eV": 3.44, "gap_is_direct": true, "least_direct_gap_eV": 3.44, "density_g_per_cm3": 5.85, "volume_Å3_per_atom": 12.24, "magnetic_order": "none", "dimensions_of_bonding": 3, "is_polar": false, "nearest_neighbours_Å": {"Mo–O": 1.78, "Lu–O": 2.33, "Na–O": 2.44}, "neighbours": {"Na": "8 O (4 at 2.44 and 4 at 2.45 Å) [NaO₈ triangular dodecahedron]", "Lu": "8 O (4 at 2.33 and 4 at 2.34 Å) [LuO₈ triangular dodecahedron]", "Mo1": "4 O at 1.78 Å [MoO₄ tetrahedron]", "Mo2": "4 O at 1.78 Å [MoO₄ tetrahedron, angles 105 to 119°]", "O1": "1 Mo at 1.78 Å, 1 Lu at 2.34 Å and 1 Na at 2.45 Å", "O2": "1 Mo at 1.78 Å, 1 Lu at 2.33 Å and 1 Na at 2.44 Å"}, "shortest_distances_of_other_pairs_Å": {"Na–Mo": 3.63, "Lu–Mo": 3.63, "Na–Lu": 3.79, "Mo–Mo": 3.79}, "lowest_mixture_of_other_formulas": [{"formula": "Lu2Mo3O12", "space_group": "Pbcn", "share_of_atoms": 0.567, "formation_energy_eV_per_atom": -2.704, "structure_is_from": "the Materials Project"}, {"formula": "Na5LuMo4O16", "space_group": "I4_1/a", "share_of_atoms": 0.433, "formation_energy_eV_per_atom": -2.408, "structure_is_from": "the Materials Project"}], "energy_above_that_mixture_meV_per_atom": -20}, "structure": {"cell": {"a": 5.133, "c": 11.15}, "sites": [["Na", "2a", 0, 0, 0], ["Lu", "2c", 0, 0.5, 0.25], ["Mo", "2b", 0, 0, 0.5], ["Mo", "2d", 0, 0.5, 0.75], ["O", "8g", 0.1477, 0.2454, 0.4102], ["O", "8g", 0.1663, 0.747, 0.8314]], "relaxed_in": "r²SCAN", "before_relaxation": {"source": "a guess, made by putting other elements into another crystal's structure, and relaxing or resizing it with learned potentials", "space_group": "I-4", "cell": {"a": 5.129, "c": 11.168}, "sites": [["Na", "2a", 0, 0, 0], ["Lu", "2c", 0, 0.5, 0.25], ["Mo", "2b", 0, 0, 0.5], ["Mo", "2d", 0, 0.5, 0.75], ["O", "8g", 0.1477, 0.2457, 0.4102], ["O", "8g", 0.1673, 0.7472, 0.831]]}}, "notes_on_the_results": {"notes": ["Through its 8 O, Na shares edges with 4 Lu, and corners with 8 Mo. Through its 8 O, Lu shares edges with 4 Na, and corners with 8 Mo. Through its 4 O, each Mo shares corners with 4 Na and 4 Lu.", "The relaxed crystal is itself among the listed phases, one built by analogy with a form of NaErMo₂O₈.", "No moments survive from a start with parallel spins.", "The band gap is direct, at Γ."]}, "run_times": {"relaxation_and_ground_state": ["The learned potential PET-MAD, first guess at the structure, which DFT may not use (12 atoms): 9 s on 4 vCPUs (AMD EPYC).", "r²SCAN single point, 2 runs (12 atoms): 17 s (75 k-points, spin-polarised) and 21 s (256 k-points) on 4 vCPUs (Intel Xeon).", "r²SCAN relaxation (12 atoms, 75 k-points, 5 steps): 19 s on 4 vCPUs (Intel Xeon).", "r²SCAN single point with band energies, 2 runs (12 atoms, 75 k-points): 9 s (bands at 9 k-points) and 20 s (bands at 80 k-points) on 4 vCPUs (Intel Xeon).", "Together these used 6.3 vCPU-minutes."]}}